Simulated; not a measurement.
{"formula": "Ba2SrTeO6", "space_group": "R-3", "property": "band gap under pressure", "method": {"name": "r²SCAN, from cells of slightly less and more volume with the shape and atoms relaxed, at 0 K", "program": "dft", "known_error": "In our tests of r²SCAN on nine mostly stiff crystals without moments, the gap's dE/d ln V was on average 1.0 eV from the measured one and its dE/dP 7 meV per GPa, though a soft crystal's error per GPa can be many times that."}, "notes": ["The slopes leave out spin–orbit coupling, which can change them.", "The remaining notes are on the crystal's structure and ground state.", "The gap in r²SCAN is typically 20 to 30% too narrow, by our tests."], "caution": "Some of these results are doubtful; see the notes after them.", "values": {"gap_slope_with_pressure_meV_per_GPa": 80.6, "gap_slope_with_log_volume_eV": -8.8, "least_direct_gap_slope_with_log_volume_eV": -8.96, "hydrostatic_bulk_modulus_GPa": 109}, "structure": {"cell": {"a": 6.113, "c": 14.745}, "sites": [["Ba", "6c", 0, 0, 0.2516], ["Sr", "3a", 0, 0, 0], ["Te", "3b", 0, 0, 0.5], ["O", "18f", 0.0399, 0.4721, 0.2422]], "relaxed_in": "r²SCAN", "starting_structure": "a calculated one from the Materials Project"}, "ground_state": {"method": "r²SCAN", "program": "dft", "energy_above_hull_meV_per_atom": 0, "band_gap_eV": 4.26, "band_gap_with_spin_orbit_eV": 4.27, "magnetic_order": "none"}, "notes_on_the_results": {"notes": ["With 2% less and more volume (steps of 0.02 in ln V), and the shape and atoms relaxed, the pressure changes by +2.29 and −2.08 GPa, which is a bulk modulus of 109 GPa. Each 1% of volume changes a by 0.32% and c by 0.37%.", "The r²SCAN gap changes by +179 meV when squeezed and by −173 meV when stretched, so dE/d ln V is −8.80 eV and dE/dP is 80.6 meV per GPa.", "The least direct gap changes by +182 meV when squeezed and by −176 meV when stretched, so its dE/d ln V is −8.96 eV and its dE/dP is 82.1 meV per GPa.", "Its elastic constants didn't settle whether the structure is mechanically stable, and these results are for it with its symmetry kept."]}, "run_times": {"this_property": ["r²SCAN relaxation in a fixed cell, 5 runs (10 atoms, 6×6×6 k-mesh): from 6 s (1 step) to 22 s (6 steps) on 16 vCPUs (AMD EPYC), summing to 65 s.", "r²SCAN single point with band energies, 3 runs (10 atoms, 4×4×4 k-mesh, bands at 43 k-points): 7 to 8 s each on 4 vCPUs (AMD EPYC), summing to 22 s.", "Together these used 19 vCPU-minutes."]}}